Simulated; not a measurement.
{"formula": "Y3PS6", "space_group": "Cmc2_1", "property": "Bader charges", "method": {"name": "r²SCAN, with Bader's analysis of the density", "program": "our DFT code", "known_error": "In our tests on over 100 crystals, our DFT code's and VASP's mean charges of an element differed by 0.01 e in the median, and by about 0.3 e at most, in perchlorates, where our DFT code's match a calculation with all the electrons."}, "notes": ["Sites are numbered by element in the order of the structure's list, and are given only where an element's atoms differ by 0.05 e or more.", "A Bader charge is not an oxidation state: in a salt it's usually smaller, and in an alloy it also counts how the atoms share the space.", "Our own script averages the atoms' charges, and gives any maximum of the density on a bond between two like atoms of a non-metal or metalloid to those atoms.", "The remaining notes are on the crystal's structure and ground state.", "The gap in r²SCAN is typically 20 to 30% too narrow, by our tests."], "values": {"mean_charges_e": {"Y": 2.05, "P": 0.87, "S": -1.17}, "charges_of_unlike_sites_e": {"S1": -1.25, "S2": -1.04, "S3": -1.01, "S4": -1.35}, "mean_basin_volumes_Å3": {"Y": 14.9, "P": 18.6, "S": 29.1}}, "structure": {"cell": {"a": 10.491, "b": 12.96, "c": 7.002}, "sites": [["Y", "4a", 0, 0.1009, 0], ["Y", "8b", 0.1876, 0.3972, 0.0666], ["P", "4a", 0, 0.3196, 0.6537], ["S", "4a", 0, 0.2792, 0.2023], ["S", "4a", 0, 0.4684, 0.8038], ["S", "8b", 0.1589, 0.2426, 0.7804], ["S", "8b", 0.1636, 0.0222, 0.2827]], "relaxed_in": "r²SCAN", "starting_structure": "a calculated one from the Alexandria database"}, "ground_state": {"method": "r²SCAN", "program": "our DFT code", "energy_above_hull_meV_per_atom": 108, "magnetic_order": "none"}, "run_times": {"this_property": ["Our DFT code, r²SCAN single point with Bader charges (20 atoms, 90 k-points): 45 s on 4 vCPUs (AMD EPYC)."]}}